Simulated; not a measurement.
{"formula": "CuMn3Sn2S8", "space_group": "R3m", "property": "Mössbauer parameters", "of": {"nucleus": "119Sn"}, "method": {"name": "r²SCAN", "program": "dft", "known_error": "In our tests its isomer shifts missed 27 measured ones by 0.12 mm/s on average, and its splittings were typically a quarter off, and too large for tin(II)."}, "notes": ["The parameters are for atoms at rest. Velocities are for the γ ray of 23.87 keV. The splitting has the sign of eQVzz, for the excited level's tabulated quadrupole moment Q of −132 mb (Stone, IAEA, INDC(NDS)-0833, 2021). A site's number counts its element's sites in the structure's order.", "The hyperfine field rests on the calculated magnetic order, leaves out its orbital and dipolar parts, and isn't given as a value. At Sb in Pd₂MnSb it was 15% too large (Phys. Rev. C 13, OSTI 7362589).", "The isomer shift is against CaSnO₃ or SnO₂, from the density at the nucleus by a straight line that is fitted to the measured shifts of 27 sites. How well it ranks similar crystals hasn't been tested.", "Spin–orbit coupling is left out, which can move the gradients at and beside Sn. In our tests it moved some heavy elements' by next to nothing, and Bi's in Bi₂Se₃ by over half.", "The gradients are those of the magnetic state, whose order, uneven filling of the orbitals or slight distortion can give a site a gradient or an asymmetry that the structure's symmetry forbids.", "The remaining notes are on the crystal's structure and ground state.", "Without a U, r²SCAN can turn an insulating sulfide or selenide with moments into a metal, as r²SCAN did GaV₄S₈ in our tests, though most such metals had no gap in HSE06 either.", "r²SCAN can give a metal moments that are too large, or that the real one lacks, and can choose the wrong order."], "caution": "The crystal's structure or ground state is in some doubt; see the notes after the results.", "structure": {"cell": {"a": 7.301, "c": 18.316}, "sites": [["Cu", "3a", 0, 0, 0], ["Mn", "9b", 0.1535, 0.8465, 0.204], ["Sn", "3a", 0, 0, 0.363], ["Sn", "3a", 0, 0, 0.734], ["S", "3a", 0, 0, 0.1245], ["S", "3a", 0, 0, 0.6009], ["S", "9b", 0.1569, 0.8431, 0.4577], ["S", "9b", 0.1692, 0.8308, 0.9519]], "relaxed_in": "r²SCAN", "starting_structure": "a calculated one from the Alexandria database"}, "values": {"sites": {"Sn1": {"isomer_shift_mm_per_s": 1.34, "quadrupole_splitting_mm_per_s": -0.19, "Vzz_1e21_V_per_m2": 2.23, "asymmetry": 0.26, "Vzz_axis": "at 46° to its shortest bond (to S)", "contact_hyperfine_field_T": null}, "Sn2": {"isomer_shift_mm_per_s": 1.72, "quadrupole_splitting_mm_per_s": 0.36, "Vzz_1e21_V_per_m2": -4.27, "asymmetry": 0.27, "Vzz_axis": "along c (towards a neighbouring S)", "contact_hyperfine_field_T": null}}, "mean_isomer_shift_mm_per_s": 1.53}, "ground_state": {"method": "r²SCAN", "program": "dft", "energy_above_hull_meV_per_atom": 57, "magnetic_order": "antiferromagnetic"}, "notes_on_the_results": {"notes": ["At Sn1 the calculation gives a contact hyperfine field of size 4.1 T.", "At Sn2 the calculation gives a contact hyperfine field of size 3.8 T.", "By Löwdin's projections, Sn1's valence shell holds 1.22 s and 1.98 p electrons, of which the p orbital along the axis of Vzz holds 0.66 electrons, and the two across it 0.66 each on average; Sn2's valence shell holds 1.27 s and 1.87 p electrons, of which the p orbital along the axis of Vzz holds 0.64 electrons, and the two across it 0.62 each on average. These counts move charge from anions to cations, so they compare only between sites with like neighbours, and to about 0.03 electron. In our tests an imbalance of under 0.2 electron followed the gradient poorly. In a few test crystals an s electron was worth about +3.6 mm/s of shift, and a p electron −0.4.", "The remaining notes are on the crystal's structure and ground state.", "In its magnetic order, a distortion strains the crystal by up to 0.3% and shifts atoms by up to 0.03 Å, which is averaged out in the structure that is given."]}, "run_times": {"this_property": ["r²SCAN single point with electric field gradients, 2 runs (28 atoms, spin-polarised): 3.1 min (96 k-points) and 5.0 min (200 k-points) on 16 vCPUs (AMD EPYC).", "r²SCAN single point (28 atoms, 216 k-points, spin-polarised): 7.2 min on 16 vCPUs (AMD EPYC).", "Together these used 4.1 vCPU-hours."]}}